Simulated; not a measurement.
{"series": "Metals at charge 0 in amorphous Ta₂O₅", "what_changes": "the metal", "about": "These values are gathered from the members' own records, and the series may have further members that aren't given here. A pair of members is compared in the methods that have both. The methods disagree on it if two put it in opposite orders, each by more than any stated margin, and it's otherwise too close to tell if one is within that margin. Signs are counted likewise. A percentage is null where the mean size is within the margin. Agreement between methods doesn't show that they're right.", "quantities": [{"quantity": "the barrier to moving 10 Å from the lowest site, in eV", "methods_and_checks": ["Plane-wave PAW DFT, at Γ, as means over one to four periodic amorphous cells. The cells were quenched by a learned potential, or built by bond switching with an assumed chemistry and annealed by one, and then relaxed by DFT. r²SCAN found the structures. The other methods are single points at its lowest sites and its one or two highest tops, and may themselves prefer others. DD-PBE0 is PBE0 with 1/ε∞ of exact exchange. The guest is one added atom, and a charge is the whole cell's. The barriers missed their check, as singly charged ions' barriers in SiO₂ and As₂Se₃ were about a quarter too low, and most other films and charges are unchecked. Cells scatter by about 20%, and barriers over 2.8 eV are usually too high, as lower chains are missed."], "members": [{"member": "Co", "note": "Some have doubts on their state or path.", "r²SCAN": 0.9, "PBEsol": 1.0, "HSE06": 0.93, "DD-PBE0": 0.94}, {"member": "Ni", "r²SCAN": 1.12, "r²SCAN+rVV10": 1.13, "PBEsol": 0.92}, {"member": "Mo", "note": "Some have doubts on their state or path.", "r²SCAN": 2.08, "PBEsol": 2.19, "HSE06": 2.1}, {"member": "Ru", "r²SCAN": 2.16, "r²SCAN+rVV10": 2.16, "PBEsol": 2.21, "DD-PBE0": 2.21}, {"member": "Rh", "r²SCAN": 1.25, "r²SCAN+rVV10": 1.26, "HSE06": 1.17, "DD-PBE0": 1.18}, {"member": "W", "note": "Some have doubts on their state or path.", "r²SCAN": 2.62, "r²SCAN+rVV10": 2.64, "PBEsol": 2.58, "HSE06": 2.67, "DD-PBE0": 2.69}, {"member": "Ir", "r²SCAN": 1.5, "r²SCAN+rVV10": 1.51, "PBEsol": 1.51, "HSE06": 1.46, "DD-PBE0": 1.46}]}]}